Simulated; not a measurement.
{"formula": "CoSi", "space_group": "P2_13", "property": "a calculation that gave no result", "of": {"calculation": "a search for hops in a learned potential", "settings": {"ion": "Co", "by": "vacancy"}}, "method": {"name": "a search for hops in a learned potential, for the crystal as relaxed in r²SCAN", "program": "UPET 0.3.1, and the DFT code"}, "caution": "The crystal's structure or ground state is in some doubt; see the notes after the results.", "structure": {"cell": {"a": 4.383}, "sites": [["Co", "4a", 0.1043, 0.1043, 0.1043], ["Si", "4a", 0.4065, 0.4065, 0.4065]], "relaxed_in": "r²SCAN", "starting_structure": "a measured one from the Crystallography Open Database"}, "ground_state": {"method": "r²SCAN", "program": "dft", "energy_above_hull_meV_per_atom": 0, "magnetic_order": "none"}, "notes_on_the_results": {"notes": ["No barrier is given for Co by vacancies, since the lowest path that was found between Co's own sites needs a hop of 2.70 Å, while Si's lie 2.29 Å from them, so that a cycle of jumps through those, which isn't tried, may be lower. So DFT had no sound path to calculate. The search ran in the learned potential PET-MAD, in a supercell of 64 atoms that repeats every 8.8 Å, with the crystal's lattice held. The vacancy and its saddles were then relaxed again in a cell of 256 atoms (15.2 Å), whose energies are given. Energies are counted from the vacancy's lowest form. The hop is one of 2.70 Å, with its saddle at 3.21 eV. As the potential relaxes them, without DFT, the hops that it followed to a saddle cross the crystal in all three directions at 3.21 eV, which fails a check and may be far off. That figure doesn't count as a value. Every barrier, place, length and energy here, but the perfect crystal's, comes from structures that the learned potential relaxed and DFT didn't. Within one search, any second potential only recalculates the energies, with no atom moved, and its figures aren't given here.", "The remaining notes are on the crystal's structure and ground state.", "Learned potentials relaxed some other structures of this formula and put them higher, and DFT didn't calculate them, so one may still be lower."]}, "run_times": {"this_calculation": ["The learned potential PET-MAD, relaxations and nudged elastic bands for a vacancy's hops (63 atoms, at least 1 path, minima and saddles relaxed again with 255 atoms): 54 s on 16 vCPUs (Intel Xeon)."]}}